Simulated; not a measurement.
{"formula": "Nb5Si2Sb", "space_group": "I4/mcm", "property": "orbital make-up of the electronic states", "method": {"name": "r²SCAN, with Löwdin's projections of the states", "program": "our DFT code", "known_error": "In our tests on 61 crystals, our DFT code and VASP agreed within 0.05 eV on a centre and 1 point on a share nine times in ten, but another choice of orbitals often changes a share by 10 to 60% of itself, and typically moves a centre by 0.1 eV, or by 0.3 for an early metal's d and 0.7 for a metal's p."}, "notes": ["Our DFT code projects the states on free atoms' orbitals, made orthogonal by Löwdin's method, and our own script averages over energy, so counts and shares are approximate.", "A shell's centre is the mean energy of the middle 80% of its filled states, over all its element's atoms, and its marks are the means around their 10% and 90% points. Its count includes its share of the bonds, so a formally empty shell has one too.", "Energies are from the Fermi level, and states are counted down to −17 eV. A shell may have gaps between its marks, so its centre is a mean and needn't be a level. Weight in a distant band can pull a mark far out, and the centre too.", "Densities of states are of both spins, and are converged to about 5%, except beside narrow peaks and in dips. Those at the Fermi level are averaged over about 0.1 eV, so beside a steep edge they take in its tail.", "The rest of the states lies in shells that aren't named, such as most elements' outer s, or in no orbital, as between the atoms. Most metals' empty p shells aren't projected on, so their neighbours' counts and shares take in part of that weight.", "These states are calculated without spin–orbit coupling, which would split Sb 5p."], "structure": {"cell": {"a": 6.731, "c": 12.103}, "sites": [["Nb", "4c", 0, 0, 0], ["Nb", "16l", 0.1625, 0.6625, 0.1423], ["Si", "8h", 0.3696, 0.8696, 0], ["Sb", "4a", 0, 0, 0.25]], "relaxed_in": "r²SCAN", "starting_structure": "a calculated one from the Alexandria database"}, "values": {"filled_shells": {"Nb 4d": {"electrons_per_atom": 4.4, "centre_eV": -2.68, "lower_mark_eV": -6.1, "upper_mark_eV": -0.8}, "Si 3p": {"electrons_per_atom": 2.8, "centre_eV": -4.1, "lower_mark_eV": -6.7, "upper_mark_eV": -2.1}, "Sb 5s": {"electrons_per_atom": 1.3, "centre_eV": -11.1, "lower_mark_eV": -11.6, "upper_mark_eV": -8.5}, "Sb 5p": {"electrons_per_atom": 3.3, "centre_eV": -4.57, "lower_mark_eV": -6.0, "upper_mark_eV": -2.9}}, "states_at_the_fermi_level_per_eV_per_atom": 0.49, "mean_states_per_eV_per_atom_in_ranges_from_the_fermi_level": {"−1.5 to 0 eV": 0.47, "−0.3 to 0 eV": 0.48, "0 to 0.3 eV": 0.54, "0 to 1.5 eV": 0.82}, "shares_at_the_fermi_level_percent": {"Nb 4d": 89, "Si 3p": 4, "Sb 5p": 2, "the rest": 5}, "states_at_the_fermi_level_per_eV_per_atom_of_its_element": {"Nb 4d": 0.7, "Si 3p": 0.082, "Sb 5s": 0.01, "Sb 5p": 0.069}}, "ground_state": {"method": "r²SCAN", "program": "our DFT code", "energy_above_hull_meV_per_atom": 16, "magnetic_order": "none"}, "notes_on_the_results": {"notes": ["Within 1.5 eV of the Fermi level the density of states, per eV and atom and averaged over about 0.1 eV, is highest (1.19) at +1.35 eV. Within 1.5 eV of the Fermi level it is lowest (0.19) at −0.70 eV."]}, "run_times": {"this_property": ["Our DFT code, r²SCAN single point with density of states (16 atoms, 6×6×6 k-mesh, 11×11×11 k-mesh for the density of states): 26 s on 16 vCPUs (AMD EPYC)."]}}